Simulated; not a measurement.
{"formula": "NaTiCl2F2", "space_group": "C2/c", "property": "refractive index and optical absorption", "method": {"name": "r²SCAN+U by independent particles, moved to HSE06's gap, without excitons, local fields, phonons or spin–orbit coupling", "program": "dft", "known_error": "We have no test on magnets, and in our tests on 54 other crystals with direct gaps over 1.2 eV, it missed the refractive index measured below the gap by 3% on average."}, "notes": ["In a magnet one shift for all transitions is crude, and those within an ion's own shell, which colour many such crystals, are missing.", "The onsets share the error of HSE06's gap. In our tests on 44 magnetic insulators of 3d metals, HSE06 missed the measured gap, mostly an edge of absorption, by 0.7 eV on average, and was usually too wide.", "Coordinates of k are in the reciprocal axes of the conventional cell.", "The remaining notes are on the crystal's structure and ground state.", "In our tests on five chlorides and bromides, the gap in r²SCAN with a U was up to 1.5 eV too narrow. We have tested no fluoride, whose gap may be several eV too narrow.", "r²SCAN+U can choose the wrong magnetic order, or give one to a crystal that really has none.", "A U can give moments to a compound with one d electron that really has none, as it does the metal SrVO₃, and VO₂, whose ions really pair."], "caution": "Some of these results are doubtful; see the notes after them.", "structure": {"cell": {"a": 11.839, "b": 5.925, "c": 6.746, "beta": 91.6}, "sites": [["Na", "4e", 0, 0.0893, 0.25], ["Ti", "4c", 0.25, 0.25, 0], ["Cl", "8f", 0.1715, 0.4248, 0.3039], ["F", "8f", 0.11, 0.1026, 0.9711]], "relaxed_in": "r²SCAN+U (U = 1.4 eV on Ti)", "starting_structure": "a calculated one, made by putting other elements into a structure from the Materials Project or the Crystallography Open Database and relaxing it with the learned potential PET-OMat"}, "values": {"refractive_index_at_long_wavelengths": 1.64, "electronic_permittivity": 2.7, "refractive_index_at_589_nm": 1.67, "refractive_index_at_589_nm_by_polarisation": {"at 12° from a": 1.63, "along b": 1.68, "at 10° from c": 1.7}, "birefringence_at_long_wavelengths": 0.06, "birefringence_at_589_nm": 0.072, "abbe_number": 33, "onset_of_direct_absorption_at_1_per_μm_eV": 4.16, "onset_above_band_gap_eV": 0.71, "onset_of_direct_absorption_at_10_per_μm_eV": 4.89, "direct_absorption_at_589_nm_per_μm": 0, "efficiency_of_an_ideal_solar_cell_0.5_μm_thick_by_direct_absorption_percent": 0.3}, "ground_state": {"method": "r²SCAN+U", "program": "dft", "energy_above_hull_meV_per_atom": 39, "magnetic_order": "antiferromagnetic", "kind_of_order_is_decided_in_this_method": false}, "notes_on_the_results": {"notes": ["Every transition is moved up by 1.06 eV, which makes the least direct gap 3.51 eV, as in HSE06. The band gap in HSE06 is 3.45 eV, and without phonons nothing is absorbed between the two.", "The transition across r²SCAN+U's least direct gap, at the zone-boundary point k = (0.5, 0.5, −0.5), is forbidden or nearly so: its Kane energy 2|p|²/m is under 0.01 eV. No transition at that point up to 3.0 eV higher has a mean Kane energy of 1 eV.", "Direct absorption that is under 1 per μm, but can still matter in a thick piece, begins at the least direct gap of 3.51 eV.", "Some polarisation reaches 1 per μm at 3.54 eV, but from 3.66 to 4.15 eV none does, and only at 5.44 eV do they all. The first polarisation lies along b and the last at 18° from a, 90° apart. In between, the strongest absorption falls back to 0.00 per μm, at 3.90 eV.", "Up to 11 eV, the mean ε₂, smoothed by 0.1 eV, has 5 peaks, of which the lowest in energy and the most prominent are 0.24 at 4.3 eV, 0.56 at 4.9 eV, 2.9 at 8.2 eV and 2.4 at 8.8 eV.", "A weaker band lies below the main absorption, and the onset at 1 per μm may be either's.", "The remaining notes are on the crystal's structure and ground state.", "Started from a learned potential's guess instead, DFT relaxes the crystal into another form, with space group C2/c and 17.89 Å³ per atom, which is 13 meV per atom lower, and which the energy above the hull doesn't count.", "The magnetic order is undecided, since the lowest states are too close to rank with confidence.", "The gap depends on the order: in r²SCAN+U and on the same k-points, another state, with a net moment of 1.0 μB per formula unit, has a gap that is 0.19 eV narrower."]}, "run_times": {"this_property": ["HSE06 single point with band energies (12 atoms, 36 k-points, bands at 7 k-points, spin-polarised): 50 s on 16 vCPUs (Intel Xeon).", "r²SCAN+U single point with independent-particle optics (12 atoms, 192 k-points, 106 bands, k·p interpolation between the k-points, spin-polarised): 70 s on 16 vCPUs (Intel Xeon).", "r²SCAN+U single point with independent-particle optics (12 atoms, 192 k-points, 1 k-point for the optics, 30 empty bands, spin-polarised): 70 s on 16 vCPUs (Intel Xeon).", "Together these used 51 vCPU-minutes."]}}